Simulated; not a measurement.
{"formula": "La3Al2Si4", "space_group": "C2/m", "property": "Bader charges", "method": {"name": "r²SCAN, with Bader's analysis of the density", "program": "our DFT code", "known_error": "In our tests on over 100 crystals, our DFT code's and VASP's mean charges of an element differed by 0.01 e in the median, and by about 0.3 e at most, in perchlorates, where our DFT code's match a calculation with all the electrons."}, "notes": ["Sites are numbered by element in the order of the structure's list, and are given only where an element's atoms differ by 0.05 e or more.", "A Bader charge is not an oxidation state: in a salt it's usually smaller, and in an alloy it also counts how the atoms share the space.", "Our own script averages the atoms' charges, and gives any maximum of the density on a bond between two like atoms of a non-metal or metalloid to those atoms.", "Electrons between the atoms, as in an electride, count as an atom's unless the density has a maximum there."], "structure": {"cell": {"a": 11.457, "b": 4.219, "c": 8.487, "beta": 97.67}, "sites": [["La", "2a", 0, 0, 0], ["La", "4i", 0.3341, 0, 0.3302], ["Al", "4i", 0.3882, 0, 0.7233], ["Si", "4i", 0.0576, 0, 0.3927], ["Si", "4i", 0.2776, 0, 0.9501]], "relaxed_in": "r²SCAN", "starting_structure": "a calculated one from the Alexandria database"}, "values": {"mean_charges_e": {"La": 1.35, "Al": 1.08, "Si": -1.55}, "charges_of_unlike_sites_e": {"Si1": -1.83, "Si2": -1.27}, "mean_basin_volumes_Å3": {"La": 23.4, "Al": 13.0, "Si": 26.8}}, "ground_state": {"method": "r²SCAN", "program": "our DFT code", "energy_above_hull_meV_per_atom": 35, "magnetic_order": "none"}, "run_times": {"this_property": ["Our DFT code, r²SCAN single point with Bader charges (9 atoms, 480 k-points): 10 s on 16 vCPUs (AMD EPYC)."]}}